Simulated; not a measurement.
{"formula": "NbOF3", "space_group": "Aem2", "property": "phonon spectrum", "method": {"name": "harmonic phonons by finite displacements in r²SCAN+rVV10", "program": "The DFT code for the forces and phonopy 4.13 for the dynamical matrices, with our own scripts for the force constants, their interpolation and the sums", "known_error": "In our tests of r²SCAN on insulators without moments, the highest optical frequency at Γ, without any longitudinal shift, was typically 1.3% from the measured one (91 crystals) and the entropy at 298 K 1.2% (62), with nine in ten within about 6 and 4%, but one soft polar mode was 30% too low. Those tests had phonopy's usual interpolation, and not this one, which hasn't been tested against measurement. It's least sure for the softest sound waves, which it can make too stiff or too soft, and so for the displacements, above all in layers, chains or molecules."}, "notes": ["The force constants are from frozen waves at 6 distinct wavevectors, on a superlattice that is at least 9 Å across.", "The LO–TO splitting is from Born charges and ε∞ found by perturbation theory with r²SCAN.", "The optical frequencies at Γ are without the shift of the longitudinal modes.", "The sums over the modes are given whether or not the crystal survives to each temperature, and leave out anharmonicity and thermal expansion.", "An instability between the calculated wavevectors could be missed, as could a weak one to a uniform strain.", "The Debye temperature is that of a Debye spectrum with the same mean frequency, and can lie far from the usual one, which rests on the sound waves.", "Wavevectors q are in the reciprocal axes of the conventional cell. After ≡ comes the shortest equivalent one.", "The remaining notes are on the crystal's structure and ground state.", "In a wide-gap oxide of Ti, V, Nb, Ta, Mo or W, the gap in r²SCAN+rVV10 is typically 0 to 15% below the measured edge of absorption, by our tests."], "caution": "Some of these results are doubtful; see the notes after them.", "values": {"has_imaginary_modes": false, "highest_frequency_cm-1": 1037, "optical_frequencies_at_gamma_cm-1": [81, 93, 105, 112, 123, 134, 135, 190, 216, 221, 232, 239, 245, 271, 319, 323, 336, 340, 356, 443, 446, 617, 629, 640, 654, 658, 960], "highest_longitudinal_frequency_at_gamma_cm-1": 1036, "frequencies_at_zone_boundary_cm-1": {"q = (0, 0, 1) ≡ (0, 1, 0)": [43, 57, 84, 89, 94, 126, 132, 133, 176, 179, 179, 183, 190, 215, 226, 227, 287, 301, 314, 332, 352, 369, 446, 449, 622, 642, 658, 676, 725, 961], "q = (1/2, 0, 0)": [64, 71, 102, 109, 140, 142, 160, 160, 162, 176, 181, 203, 214, 226, 234, 274, 291, 304, 311, 322, 322, 342, 463, 573, 637, 640, 645, 646, 685, 1037], "q = (1/2, 1/2, 1/2)": [74, 74, 91, 91, 110, 110, 151, 151, 171, 171, 192, 192, 215, 215, 262, 262, 266, 266, 325, 325, 370, 370, 440, 440, 622, 622, 673, 673, 902, 902], "q = (0, 1/2, 1/2)": [75, 75, 118, 118, 138, 138, 166, 166, 176, 176, 182, 182, 223, 223, 261, 261, 281, 281, 317, 317, 334, 334, 475, 475, 619, 619, 675, 675, 924, 924], "q = (1/2, 0, 1) ≡ (1/2, 1, 0)": [76, 89, 125, 129, 134, 140, 148, 160, 164, 178, 186, 193, 209, 228, 244, 253, 272, 292, 294, 302, 343, 344, 466, 526, 611, 633, 684, 692, 693, 984]}, "dispersion_cm-1": {"(ζ, 0, 0)": {"ζ = 0": [0, 0, 0, 81, 93, 112, 123, 128, 134, 159, 190, 221, 232, 239, 245, 259, 271, 319, 323, 336, 348, 358, 446, 575, 629, 640, 654, 658, 677, 1036], "ζ = 1/4*": [37, 69, 87, 92, 110, 124, 134, 135, 151, 177, 195, 196, 215, 229, 258, 271, 274, 310, 320, 331, 339, 346, 454, 574, 633, 639, 649, 654, 681, 1037], "ζ = 1/2": [64, 71, 102, 109, 140, 142, 160, 160, 162, 176, 181, 203, 214, 226, 234, 274, 291, 304, 311, 322, 322, 342, 463, 573, 637, 640, 645, 646, 685, 1037]}, "(0, ζ, 0)": {"ζ = 0": [0, 0, 0, 81, 94, 105, 112, 123, 134, 135, 190, 216, 221, 232, 239, 245, 280, 323, 336, 338, 340, 356, 443, 446, 617, 640, 654, 658, 764, 960], "ζ = 1/2*": [35, 43, 52, 89, 97, 105, 131, 133, 139, 179, 181, 191, 209, 224, 231, 235, 287, 318, 320, 338, 346, 362, 447, 450, 618, 642, 660, 665, 745, 962], "ζ = 1": [43, 57, 84, 89, 94, 126, 132, 133, 176, 179, 179, 183, 190, 215, 226, 227, 287, 301, 314, 332, 352, 369, 446, 449, 622, 642, 658, 676, 725, 961]}, "(0, 0, ζ)": {"ζ = 0": [0, 0, 0, 93, 95, 105, 123, 134, 135, 161, 216, 219, 232, 239, 245, 261, 271, 319, 333, 336, 340, 356, 443, 505, 617, 629, 651, 658, 944, 960], "ζ = 1/2*": [73, 92, 105, 128, 132, 141, 161, 164, 166, 170, 191, 193, 217, 240, 261, 261, 262, 290, 308, 312, 337, 340, 468, 478, 615, 637, 648, 686, 886, 967], "ζ = 1": [43, 57, 84, 89, 94, 126, 132, 133, 176, 179, 179, 183, 190, 215, 226, 227, 287, 301, 314, 332, 352, 369, 446, 449, 622, 642, 658, 676, 725, 961]}}, "density_of_states": {"bin_width_cm-1": 100, "percent_of_modes": [10, 30, 20, 14, 6, 1, 13, 2, 1, 3, 0]}, "mean_frequency_cm-1": 325, "mean_frequency_by_element_cm-1": {"Nb": 271, "O": 440, "F": 305}, "debye_temperature_of_the_mean_frequency_K": 624, "widest_gap_cm-1": 63, "branch_groups": [{"branches": 22, "range_cm-1": [0, 376], "kinetic_energy_percent": {"F": 59, "Nb": 23, "O": 19}}, {"branches": 2, "range_cm-1": [439, 575], "kinetic_energy_percent": {"F": 84}}, {"branches": 6, "range_cm-1": [610, 1037], "kinetic_energy_percent": {"F": 57, "O": 29, "Nb": 13}}], "zero_point_energy_meV_per_atom": 60.5, "vibrational_free_energy_meV_per_atom": {"50 K": 60, "100 K": 58, "200 K": 47, "298 K": 27, "600 K": -71, "1000 K": -256}, "vibrational_entropy_J_per_K_mol_atoms": {"50 K": 1.7, "100 K": 6.4, "200 K": 15.6, "298 K": 22.9, "600 K": 38.1, "1000 K": 50.3}, "isochoric_heat_capacity_J_per_K_mol_atoms": {"50 K": 3.9, "100 K": 10.0, "200 K": 16.6, "298 K": 19.8, "600 K": 23.3, "1000 K": 24.3}, "isochoric_specific_heat_at_298_K_J_per_g_K": 0.597, "mean_on_site_force_constant_N_per_m": {"Nb": 628, "O": 263, "F": 151}, "rms_displacement_along_one_axis_at_298_K_Å": {"Nb": 0.077, "O": 0.105, "F": 0.12}, "rms_displacement_along_one_axis_at_0_K_Å": {"Nb": 0.035, "O": 0.062, "F": 0.067}, "rms_displacement_by_axis_at_298_K_Å": {"Nb": {"a": 0.067, "b": 0.095, "c": 0.066}, "O": {"a": 0.094, "b": 0.13, "c": 0.086}, "F": {"a": 0.121, "b": 0.115, "c": 0.124}}}, "structure": {"cell": {"a": 5.626, "b": 8.094, "c": 5.595}, "sites": [["Nb", "4c", 0.224, 0.25, 0], ["O", "4c", 0.001, 0.25, 0.2351], ["F", "4c", 0.497, 0.25, 0.7219], ["F", "8d", 0.264, 0.0215, 0.965]], "relaxed_in": "r²SCAN+rVV10", "starting_structure": "a calculated one from the Alexandria database"}, "ground_state": {"method": "r²SCAN+rVV10", "program": "dft", "energy_above_hull_meV_per_atom": 9, "magnetic_order": "none"}, "notes_on_the_results": {"notes": ["For the interpolation, each force constant, apart from the dipoles' part, which is summed by Ewald's method, is shared among its pair's periodic images, with weights that fall as the seventh power of their distance, and the shares are then adjusted to meet Born and Huang's conditions of rotational invariance and zero stress. That leaves the modes at the superlattice's own wavevectors as they were calculated.", "The zone's boundary is listed only where a wave doubles the cell. The softest mode there has 82% of its kinetic energy on Nb and 11% on O, and moves the atoms mostly along c. Nb moves furthest.", "The displacements are rough, since they rest on long waves that slide layers, chains or molecules past one another.", "The dispersion's lines are in the reciprocal axes of the conventional cell, and run from Γ up to the wave that doubles the primitive cell. A point with * is interpolated, which is least sure for the lowest branches, and can make a real mode imaginary, or an imaginary one real. At ζ = 0 the longitudinal modes have their shift for that direction. On a superlattice under 10 Å across, a low mode with * can be off by half or more, as one was in our test of HfVGe.", "The remaining notes are on the crystal's structure and ground state.", "The crystal lies 9 meV per atom above another structure of this formula, one from our own calculations in space group Cmcm."]}, "run_times": {"this_property": ["r²SCAN+rVV10 single point, 19 runs (10 atoms, 128 k-points): 17 to 45 s each on 4 vCPUs (Intel Xeon), summing to 10 min.", "r²SCAN+rVV10 single point, 57 runs (20 atoms, 64 k-points): 7 to 23 s each on 16 vCPUs (Intel Xeon), summing to 13 min.", "r²SCAN DFPT permittivity and Born charges with their ground state (10 atoms, 72 k-points, further k-points of its own for the field's response): 18 s on 16 vCPUs (Intel Xeon).", "phonopy, phonon spectrum and thermal properties from given force constants (10 atoms): 3 s on 4 vCPUs (AMD EPYC).", "phonopy, phonon spectrum and thermal properties from given force constants (10 atoms): 12 s on 1 vCPU (Intel Xeon).", "phonopy, phonon density of states from given force constants (10 atoms): 4 s on 1 vCPU (Intel Xeon).", "phonopy, phonon dispersion from given force constants (10 atoms): 1 s on 1 vCPU (Intel Xeon).", "Together these used 4.3 vCPU-hours."]}}